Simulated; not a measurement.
{"formula": "BaSr2(BO3)2", "space_group": "C2/m", "property": "band gap under pressure", "method": {"name": "r²SCAN, from cells of slightly less and more volume with the shape and atoms relaxed, at 0 K", "program": "dft", "known_error": "In our tests of r²SCAN on nine mostly stiff crystals without moments, the gap's dE/d ln V was on average 1.0 eV from the measured one and its dE/dP 7 meV per GPa, though a soft crystal's error per GPa can be many times that."}, "notes": ["The remaining notes are on the crystal's structure and ground state.", "The gap in r²SCAN is typically 20 to 30% too narrow, by our tests."], "structure": {"cell": {"a": 9.291, "b": 5.22, "c": 7.218, "beta": 114.16}, "sites": [["Ba", "2a", 0, 0, 0], ["Sr", "4i", 0.1903, 0, 0.6456], ["B", "4i", 0.4722, 0, 0.2818], ["O", "4i", 0.3122, 0, 0.1721], ["O", "8j", 0.057, 0.2728, 0.3331]], "relaxed_in": "r²SCAN", "starting_structure": "a calculated one from the Alexandria database"}, "values": {"gap_slope_with_pressure_meV_per_GPa": 102, "gap_slope_with_log_volume_eV": -4.11, "least_direct_gap_slope_with_log_volume_eV": -4.11, "hydrostatic_bulk_modulus_GPa": 40.4}, "ground_state": {"method": "r²SCAN", "program": "dft", "energy_above_hull_meV_per_atom": 84, "band_gap_eV": 3.59, "magnetic_order": "none"}, "notes_on_the_results": {"notes": ["With 2% less and more volume (steps of 0.02 in ln V), and the shape and atoms relaxed, the pressure changes by +0.76 and −0.86 GPa, which is a bulk modulus of 40.4 GPa. Each 1% of volume changes a by 0.19%, b by 0.05% and c by 0.76%, and the angles too.", "The r²SCAN gap changes by +74 meV when squeezed and by −91 meV when stretched, so dE/d ln V is −4.11 eV and dE/dP is 101.7 meV per GPa.", "The gap stays direct, so the least direct gap has nearly the same slope."]}, "run_times": {"this_property": ["r²SCAN relaxation in a fixed cell, 9 runs (11 atoms, 240 k-points): from 12 s (4 steps) to 23 s (7 steps) on 16 vCPUs (AMD EPYC), summing to 2.3 min.", "r²SCAN single point with band energies, 3 runs (11 atoms, 60 k-points, bands at 61 k-points): 11 to 12 s each on 4 vCPUs (AMD EPYC), summing to 35 s.", "Together these used 40 vCPU-minutes."]}}